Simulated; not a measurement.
{"material": "monolayer SnSe₂ on HfTe₂", "family": "contacts to monolayer semiconductors", "design": {"channel": "SnSe2", "contact": "HfTe2", "face": null}, "system": "monolayer SnSe₂ on HfTe₂", "channel": "SnSe₂", "contact": "HfTe₂", "contact_structure": "1T", "contact_face": "(0001)", "method": "One unstrained sheet on a slab of the contact, relaxed in r²SCAN+rVV10 by our DFT code, with 0.1 eV of Gaussian smearing, from a structure that the learned potential PET-MAD had chosen and relaxed. The free sheet's HSE06 band edges, with spin–orbit shifts from r²SCAN in VASP, are placed by the electrostatic potential at the sheet's innermost atoms. The values are the cells' weighted mean.", "check_against_measurements": {"summary": "Against published spectra of 18 monolayers on clean conductors (such as those of Bruix et al.), hole barriers were 0.20 eV off (root mean square, and 0.64 at worst), and the change from one channel to another 0.13 eV off, while three monolayer transistors' electron barriers (Xing et al. and Liu et al.) were 0.16 to 0.63 eV under the calculated ones. The change from one contact to another is much less sure: in those spectra it was 0.23 eV off, no better than predicting no change (0.20), and in devices, mostly of thicker flakes that were calculated as one sheet, it was 0.34 eV off against 0.42, a gain that rests on one laboratory's series, with only 5 of 14 large calculated changes measured at half their size or more. One more measured contact gave no result, as its relaxation didn't settle. A later comparison, with one spectrum each of MoSSe, WSSe, PtTe₂, phosphorene, arsenene and PbI₂ (such as that of Sakano et al.), was worse: their hole barriers were 0.38 eV off (0.73 for phosphorene), and a change of channel 0.41 eV, against 0.73 for predicting none. Beyond those, only the dichalcogenides of Mo and W, PtSe₂, InSe and GaSe were compared. The other properties, the metallic compounds and most of the other contacts weren't.", "properties": {"electron barrier": {"bar": "missed, with an error of 0.23 eV in a change of contact in spectra, against 0.20 for predicting no change, though it met the bar in devices and, over all the spectra, for a change of channel", "least_change_taken_as_resolved": "0.45 eV"}, "hole barrier": {"bar": "missed, with an error of 0.23 eV in a change of contact in spectra, against 0.20 for predicting no change, though it met the bar in devices and, over all the spectra, for a change of channel", "least_change_taken_as_resolved": "0.45 eV"}}, "failed": {"a barrier's change between two contacts, against spectra": "an error in a change of 0.23 eV, against a bar of 0.40 and 0.20 for predicting no change, though it beat that against devices"}}, "limits": "This is an ideal, clean and static contact to an undoped sheet, unlike a metal that is evaporated straight onto one. The free sheet's edges are moved rigidly, which leaves out the contact's screening of the gap and the mixing of their states. Barriers read from transistors can be far lower. Only pure Fe, Co and Ni have spin, and no charge density wave is looked for, though a contact's free top layer can relax into one. The sheet can shift one thin slab's work function by up to about 0.3 eV.", "definitions": "The electron barrier is the sheet's conduction edge less the Fermi level, and the hole barrier the Fermi level less its valence edge. The spacing is between the two facing planes of atoms. The work of separation parts the two without letting either relax.", "free_sheet": {"structure": "1T", "lattice_A": [3.816, 3.816], "ionisation_energy_eV": 6.482, "electron_affinity_eV": 5.047}, "values": {"electron_barrier_eV": 0.212, "hole_barrier_eV": 1.223, "work_function_of_slab_underside_eV": 4.877, "vacuum_level_change_on_adding_sheet_eV": 0.386, "rigid_work_of_separation_J_per_m2": 0.233, "spacing_between_outer_planes_A": 3.567}, "cells": [{"contact_thickness": "2 layers", "contact_strains": [-0.0009, -0.0009], "area_A2": 163.96, "weight": 1, "values": {"electron_barrier_eV": 0.212, "hole_barrier_eV": 1.223, "work_function_of_slab_underside_eV": 4.877, "vacuum_level_change_on_adding_sheet_eV": 0.386, "rigid_work_of_separation_J_per_m2": 0.233, "spacing_between_outer_planes_A": 3.567}, "largest_force_eV_per_A": 0.017, "structure_from_learned_potential": {"cell_A": [[-3.816, 13.22, 0.0], [-9.54, -9.915, 0.0], [0.0, 0.0, 31.165]], "symbols": ["Sn", "Se", "Se", "Sn", "Se", "Se", "Sn", "Se", "Se", "Sn", "Se", "Se", "Sn", "Se", "Se", "Sn", "Se", "Se", "Sn", "Se", "Se", "Sn", "Se", "Se", "Sn", "Se", "Se", "Sn", "Se", "Se", "Sn", "Se", "Se", "Sn", "Se", "Se", "Sn", "Se", "Se", "Te", "Te", "Te", "Te", "Te", "Te", "Te", "Te", "Te", "Te", "Te", "Te", "Hf", "Hf", "Hf", "Hf", "Hf", "Hf", "Hf", "Hf", "Hf", "Hf", "Hf", "Hf", "Te", "Te", "Te", "Te", "Te", "Te", "Te", "Te", "Te", "Te", "Te", "Te", "Te", "Te", "Te", "Te", "Te", "Te", "Te", "Te", "Te", "Te", "Te", "Te", "Hf", "Hf", "Hf", "Hf", "Hf", "Hf", "Hf", "Hf", "Hf", "Hf", "Hf", "Hf", "Te", "Te", "Te", "Te", "Te", "Te", "Te", "Te", "Te", "Te", "Te", "Te"], "positions_A": [[-16.124, -0.561, 22.51], [-16.136, 1.64, 24.085], [-14.187, 0.556, 20.972], [-18.026, 2.735, 22.5], [-18.017, 4.941, 24.074], [-16.112, 3.837, 20.913], [-19.931, 6.037, 22.526], [-19.935, 8.256, 24.083], [-18.04, 7.146, 20.914], [-14.21, 2.749, 22.532], [-14.221, 4.957, 24.076], [-12.27, 3.832, 20.965], [-16.122, 6.045, 22.477], [-16.136, 8.232, 24.083], [-14.217, 7.164, 20.919], [-18.036, 9.35, 22.507], [-18.064, 11.543, 24.116], [-16.129, 10.492, 20.978], [-12.303, 6.049, 22.501], [-12.299, 8.233, 24.091], [-10.394, 7.14, 20.914], [-14.223, 9.347, 22.548], [-14.219, 11.531, 24.165], [-12.338, 10.461, 20.977], [-16.128, 12.659, 22.616], [-16.141, 14.877, 24.157], [-14.214, 13.755, 21.041], [-8.485, 6.044, 22.503], [-8.492, 8.246, 24.076], [-6.577, 7.162, 20.916], [-10.399, 9.345, 22.51], [-10.375, 11.532, 24.111], [-8.501, 10.45, 20.916], [-12.306, 12.647, 22.61], [-12.282, 14.869, 24.153], [-10.425, 13.729, 20.965], [-14.206, 15.962, 22.603], [-14.207, 18.192, 24.106], [-12.301, 17.033, 20.963], [-0.001, -0.018, 17.417], [-1.874, 6.611, 17.413], [-2.848, 2.756, 17.436], [-3.812, -1.095, 17.436], [-4.758, -4.955, 17.454], [-4.75, 9.352, 17.42], [-5.705, 5.511, 17.439], [-6.677, 1.673, 17.415], [-7.616, -2.184, 17.417], [-8.574, -6.063, 17.438], [-9.545, 4.402, 17.423], [-10.486, 0.552, 17.384], [-2.22, 0.545, 15.684], [-4.11, 7.148, 15.681], [-5.069, 3.308, 15.684], [-6.026, -0.542, 15.679], [-6.976, -4.411, 15.696], [-6.985, 9.907, 15.696], [-7.937, 6.057, 15.7], [-8.894, 2.209, 15.661], [-9.833, -1.658, 15.659], [-10.79, -5.519, 15.684], [-11.763, 4.948, 15.683], [-12.715, 1.088, 15.66], [-5.411, 11.565, 13.925], [-3.48, 4.957, 13.925], [-4.44, 1.111, 13.924], [-5.391, -2.754, 13.937], [-10.163, 6.615, 13.94], [-6.353, 7.711, 13.94], [-7.298, 3.875, 13.927], [-8.248, 0.009, 13.911], [-9.197, -3.865, 13.925], [-10.168, -7.712, 13.926], [-11.128, 2.763, 13.913], [-12.074, -1.109, 13.911], [0.0, 0.0, 10.501], [-1.908, 6.61, 10.501], [-2.862, 2.754, 10.501], [-3.816, -1.102, 10.501], [-4.77, -4.957, 10.501], [-4.77, 9.364, 10.501], [-5.724, 5.508, 10.501], [-6.678, 1.652, 10.501], [-7.632, -2.203, 10.501], [-8.586, -6.059, 10.501], [-9.54, 4.407, 10.501], [-10.494, 0.551, 10.501], [-2.226, 0.551, 8.754], [-4.134, 7.161, 8.754], [-5.088, 3.305, 8.754], [-6.042, -0.551, 8.754], [-6.996, -4.407, 8.754], [-6.996, 9.915, 8.754], [-7.95, 6.059, 8.754], [-8.904, 2.203, 8.754], [-9.858, -1.652, 8.754], [-10.812, -5.508, 8.754], [-11.767, 4.957, 8.754], [-12.721, 1.102, 8.754], [-5.406, 11.567, 7.0], [-3.498, 4.957, 7.0], [-4.452, 1.102, 7.0], [-5.406, -2.754, 7.0], [-10.176, 6.61, 7.0], [-6.36, 7.712, 7.0], [-7.314, 3.856, 7.0], [-8.268, 0.0, 7.0], [-9.222, -3.856, 7.0], [-10.176, -7.712, 7.0], [-11.13, 2.754, 7.0], [-12.085, -1.102, 7.0]]}, "structure_after_dft": {"cell_A": [[-3.816, 13.22, 0.0], [-9.54, -9.915, 0.0], [0.0, 0.0, 31.165]], "symbols": ["Sn", "Se", "Se", "Sn", "Se", "Se", "Sn", "Se", "Se", "Sn", "Se", "Se", "Sn", "Se", "Se", "Sn", "Se", "Se", "Sn", "Se", "Se", "Sn", "Se", "Se", "Sn", "Se", "Se", "Sn", "Se", "Se", "Sn", "Se", "Se", "Sn", "Se", "Se", "Sn", "Se", "Se", "Te", "Te", "Te", "Te", "Te", "Te", "Te", "Te", "Te", "Te", "Te", "Te", "Hf", "Hf", "Hf", "Hf", "Hf", "Hf", "Hf", "Hf", "Hf", "Hf", "Hf", "Hf", "Te", "Te", "Te", "Te", "Te", "Te", "Te", "Te", "Te", "Te", "Te", "Te", "Te", "Te", "Te", "Te", "Te", "Te", "Te", "Te", "Te", "Te", "Te", "Te", "Hf", "Hf", "Hf", "Hf", "Hf", "Hf", "Hf", "Hf", "Hf", "Hf", "Hf", "Hf", "Te", "Te", "Te", "Te", "Te", "Te", "Te", "Te", "Te", "Te", "Te", "Te"], "positions_A": [[-16.125, -0.559, 22.499], [-16.133, 1.639, 24.084], [-14.193, 0.56, 20.956], [-18.028, 2.735, 22.5], [-18.017, 4.94, 24.079], [-16.113, 3.839, 20.913], [-19.931, 6.04, 22.525], [-19.936, 8.261, 24.083], [-18.036, 7.146, 20.914], [-14.21, 2.751, 22.526], [-14.215, 4.958, 24.079], [-12.272, 3.834, 20.951], [-16.122, 6.046, 22.484], [-16.134, 8.24, 24.084], [-14.218, 7.159, 20.915], [-18.036, 9.354, 22.505], [-18.06, 11.552, 24.106], [-16.131, 10.487, 20.962], [-12.302, 6.05, 22.497], [-12.297, 8.237, 24.086], [-10.394, 7.14, 20.904], [-14.223, 9.348, 22.535], [-14.219, 11.536, 24.146], [-12.337, 10.456, 20.958], [-16.127, 12.662, 22.586], [-16.134, 14.877, 24.141], [-14.211, 13.756, 21.013], [-8.484, 6.047, 22.493], [-8.49, 8.248, 24.071], [-6.577, 7.161, 20.907], [-10.4, 9.345, 22.499], [-10.379, 11.531, 24.103], [-8.5, 10.45, 20.907], [-12.306, 12.648, 22.584], [-12.285, 14.866, 24.14], [-10.42, 13.731, 20.955], [-14.205, 15.965, 22.577], [-14.202, 18.191, 24.098], [-12.292, 17.035, 20.949], [-0.005, -0.012, 17.365], [-1.881, 6.603, 17.356], [-2.85, 2.754, 17.376], [-3.808, -1.096, 17.381], [-4.76, -4.957, 17.4], [-4.756, 9.348, 17.369], [-5.709, 5.505, 17.384], [-6.672, 1.67, 17.362], [-7.613, -2.188, 17.365], [-8.578, -6.061, 17.383], [-9.547, 4.406, 17.376], [-10.487, 0.55, 17.338], [-2.222, 0.549, 15.623], [-4.12, 7.152, 15.626], [-5.074, 3.312, 15.624], [-6.028, -0.541, 15.625], [-6.981, -4.408, 15.642], [-6.99, 9.911, 15.642], [-7.942, 6.061, 15.647], [-8.897, 2.213, 15.616], [-9.839, -1.655, 15.611], [-10.795, -5.516, 15.622], [-11.765, 4.955, 15.63], [-12.719, 1.094, 15.615], [-5.409, 11.56, 13.876], [-3.483, 4.954, 13.872], [-4.442, 1.107, 13.872], [-5.393, -2.757, 13.887], [-10.165, 6.612, 13.89], [-6.356, 7.708, 13.889], [-7.305, 3.87, 13.879], [-8.251, 0.006, 13.869], [-9.199, -3.864, 13.876], [-10.168, -7.716, 13.873], [-11.129, 2.758, 13.872], [-12.076, -1.11, 13.869], [0.0, 0.0, 10.56], [-1.908, 6.61, 10.56], [-2.862, 2.754, 10.56], [-3.816, -1.102, 10.56], [-4.77, -4.957, 10.56], [-4.77, 9.364, 10.56], [-5.724, 5.508, 10.56], [-6.678, 1.652, 10.56], [-7.632, -2.203, 10.56], [-8.586, -6.059, 10.56], [-9.54, 4.407, 10.56], [-10.494, 0.551, 10.56], [-2.226, 0.551, 8.815], [-4.134, 7.161, 8.815], [-5.088, 3.305, 8.815], [-6.042, -0.551, 8.815], [-6.996, -4.407, 8.815], [-6.996, 9.915, 8.815], [-7.95, 6.059, 8.815], [-8.904, 2.203, 8.815], [-9.858, -1.652, 8.815], [-10.812, -5.508, 8.815], [-11.767, 4.957, 8.815], [-12.721, 1.102, 8.815], [-5.406, 11.567, 7.065], [-3.498, 4.957, 7.065], [-4.452, 1.102, 7.065], [-5.406, -2.754, 7.065], [-10.176, 6.61, 7.065], [-6.36, 7.712, 7.065], [-7.314, 3.856, 7.065], [-8.268, 0.0, 7.065], [-9.222, -3.856, 7.065], [-10.176, -7.712, 7.065], [-11.13, 2.754, 7.065], [-12.085, -1.102, 7.065]]}}], "notes_on_the_results": {"notes": ["in the slab's own method the sheet's conduction edge lies at +0.02 eV from the Fermi level, so with 0.1 eV of smearing electrons enter that band and hold the Fermi level there; the electron barrier uses HSE06's edge with its spin–orbit shift, which lies at +0.19 eV from that one"]}, "run_times": ["starting structure from the learned potential PET-MAD (111 atoms): 30 s on 16 vCPUs (AMD EPYC).", "r²SCAN+rVV10 relaxation in our DFT code (111 atoms): 361 s on 60 vCPUs (AMD EPYC).", "r²SCAN+rVV10 single point in our DFT code (111 atoms): 243 s on 60 vCPUs (AMD EPYC).", "r²SCAN+rVV10 single points on the whole and its two parts in our DFT code (111 atoms): 219 s on 60 vCPUs (AMD EPYC)."]}